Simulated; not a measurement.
{"formula": "La6FeSn2", "space_group": "P-62m", "property": "Mössbauer parameters", "of": {"nucleus": "119Sn"}, "method": {"name": "r²SCAN", "program": "dft", "known_error": "In our tests its isomer shifts missed 27 measured ones by 0.12 mm/s on average, and its splittings were typically a quarter off, and too large for tin(II)."}, "notes": ["The parameters are for atoms at rest. Velocities are for the γ ray of 23.87 keV. The splitting has the sign of eQVzz, for the excited level's tabulated quadrupole moment Q of −132 mb (Stone, IAEA, INDC(NDS)-0833, 2021).", "The hyperfine field rests on the calculated magnetic order, leaves out its orbital and dipolar parts, and isn't given as a value. At Sb in Pd₂MnSb it was 15% too large (Phys. Rev. C 13, OSTI 7362589).", "The isomer shift is against CaSnO₃ or SnO₂, from the density at the nucleus by a straight line that is fitted to the measured shifts of 27 sites. How well it ranks similar crystals hasn't been tested.", "Spin–orbit coupling is left out, which can move the gradients at and beside Sn. In our tests it moved some heavy elements' by next to nothing, and Bi's in Bi₂Se₃ by over half.", "The gradients are those of the magnetic state, whose order, uneven filling of the orbitals or slight distortion can give a site a gradient or an asymmetry that the structure's symmetry forbids.", "The remaining notes are on the crystal's structure and ground state.", "r²SCAN puts the magnetic metals Cr, Fe and Co too low in energy beside many of their compounds, so one that has been made can seem unstable, most of all where that element is among its competing phases.", "r²SCAN can give a metal moments that are too large, or that the real one lacks, and can choose the wrong order."], "caution": "The crystal's structure or ground state is in some doubt; see the notes after the results.", "values": {"sites": {"Sn": {"isomer_shift_mm_per_s": 1.84, "quadrupole_splitting_mm_per_s": 0.06, "Vzz_1e21_V_per_m2": -0.73, "asymmetry": 0.49, "Vzz_axis": "along c", "contact_hyperfine_field_T": null}}}, "structure": {"cell": {"a": 8.332, "c": 4.758}, "sites": [["La", "3f", 0.4219, 0, 0], ["La", "3g", 0.7815, 0, 0.5], ["Fe", "1a", 0, 0, 0], ["Sn", "2d", "1/3", "2/3", 0.5]], "relaxed_in": "r²SCAN", "starting_structure": "a calculated one from the Alexandria database"}, "ground_state": {"method": "r²SCAN", "program": "dft", "energy_above_hull_meV_per_atom": 27, "magnetic_order": "antiferromagnetic"}, "notes_on_the_results": {"notes": ["At Sn the calculation gives a contact hyperfine field of zero.", "By Löwdin's projections, Sn's valence shell holds 1.37 s and 3.18 p electrons, of which the p orbital along the axis of Vzz holds 1.08 electrons, and the two across it 1.05 each on average. These counts move charge from anions to cations, so they compare only between sites with like neighbours, and to about 0.03 electron. In our tests an imbalance of under 0.2 electron followed the gradient poorly. In a few test crystals an s electron was worth about +3.6 mm/s of shift, and a p electron −0.4.", "The remaining notes are on the crystal's structure and ground state.", "In its magnetic order, a distortion shifts atoms by up to 0.01 Å, which is averaged out in the structure that is given."]}, "run_times": {"this_property": ["r²SCAN single point with electric field gradients, 2 runs (18 atoms, spin-polarised): 1.7 min (180 k-points) and 2.7 min (384 k-points) on 16 vCPUs (Intel Xeon).", "r²SCAN single point (18 atoms, 180 k-points, spin-polarised): 3.3 min on 16 vCPUs (Intel Xeon).", "Together these used 2.1 vCPU-hours."]}}